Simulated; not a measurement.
{"formula": "Cs2SeS4", "space_group": "C2/m", "property": "effective masses", "method": {"name": "r²SCAN+rVV10 without spin–orbit coupling or phonons, as the bare bands' conductivity masses, averaged over each edge's carriers at 300 K", "program": "The DFT code and BoltzTraP2 26.3.1", "known_error": "In our tests against HSE06 with spin–orbit coupling, r²SCAN's mean masses were 8% off for the electrons of 12 semiconductors and 13% off for the holes of nine, which were mostly too light."}, "notes": ["A carrier's mass is the harmonic mean over directions.", "The distance to the next band is the least at one k-point, among the states within 0.1 eV of the edge.", "Coordinates of k are in the reciprocal axes of the conventional cell.", "The remaining notes are on the crystal's structure and ground state.", "The gap in r²SCAN+rVV10 is typically 20 to 30% too narrow, by our tests."], "values": {"electron_mass_mₑ": 0.66, "electron_masses_by_direction_mₑ": {"at 5° from c": 0.36, "at 5° from the normal to the bc plane": 0.95, "along b": 1.4}, "electron_density_of_states_mass_mₑ": 0.71, "effective_density_of_conduction_states_at_300_K_per_cm3": 1.5e+19, "conduction_bottom_at": "zone-boundary point k = (1, 0, −0.5)", "distance_to_the_next_conduction_band_eV": 0.39, "hole_mass_mₑ": 0.96, "hole_masses_by_direction_mₑ": {"along c": 0.42, "along b": 1.5, "normal to the bc plane": 10}, "hole_density_of_states_mass_mₑ": 4.0, "effective_density_of_valence_states_at_300_K_per_cm3": 2e+20, "valence_top_at": "near k = (0.57, 0.55, −0.3)", "distance_to_the_next_valence_band_eV": 0.31}, "structure": {"cell": {"a": 11.49, "b": 8.223, "c": 4.914, "beta": 114.33}, "sites": [["Cs", "4i", 0.3166, 0, 0.6583], ["Se", "2a", 0, 0, 0], ["S", "8j", 0.0643, 0.2213, 0.7198]], "relaxed_in": "r²SCAN+rVV10", "starting_structure": "a calculated one, made by putting other elements into a structure from the Materials Project or the Crystallography Open Database and relaxing it with the learned potential PET-OMat"}, "ground_state": {"method": "r²SCAN+rVV10", "program": "dft", "energy_above_hull_meV_per_atom": 28, "magnetic_order": "none"}, "run_times": {"this_property": ["r²SCAN+rVV10 single point with band energies, 2 runs (7 atoms, 45 k-points): 8 s (bands at 1 k-point) and 21 s (bands at 84 k-points) on 4 vCPUs (Intel Xeon).", "r²SCAN+rVV10 single point with band energies, 4 runs (7 atoms, 45 k-points): from 8 s (bands at 276 k-points) to 12 s (bands at 320 k-points) on 16 vCPUs (Intel Xeon), summing to 38 s.", "BoltzTraP2, band interpolation and Boltzmann transport (7 atoms, 4 bands, 569 irreducible k-points): 6 s on 4 vCPUs (AMD EPYC).", "Together these used 12 vCPU-minutes."]}}